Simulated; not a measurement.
{"formula": "Ag3Hf2F14", "space_group": "P-1", "property": "dielectric response", "method": {"name": "r²SCAN finite displacements for the vibrations and the Born charges, by forces and Berry phases, and HSE06 perturbation theory for the electronic permittivity, at 0 K, in its magnetic order", "program": "dft", "known_error": "In our tests of this method on magnetic insulators in which HSE06 gave a value, most of them with a U, the electronic permittivity was typically 5% from the measured one (12 crystals, whose mean errors reached 10%), and the static one typically 7% (15, many measured at room temperature, whose mean errors reached 21%), but no tested crystal had a moment on a 4d or 5d metal."}, "notes": ["Perturbation theory here doesn't take r²SCAN with spin, so the electronic permittivity is HSE06's, on the same structure.", "The indices and the reflectance, at normal incidence, hold well below the gap and above the vibrations, and the polarisability is by Clausius and Mossotti's relation. A single permittivity is a mean over directions, and the single index and the reflectance follow from the mean electronic permittivity. The principal indices are listed lowest first, and the birefringence is their spread.", "Tensors have x along a and y in the plane of a and b, and a Born tensor is that of the atom at its site's listed position, with a row for each direction of the field. An element's sites are numbered in the structure's order.", "The listed frequencies are harmonic, at Γ and transverse, with each degenerate set given once. Stability away from Γ wasn't calculated.", "The values leave out spin–orbit coupling.", "The remaining notes are on the crystal's structure and ground state.", "r²SCAN can choose the wrong magnetic order, or give one to a crystal that really has none."], "caution": "Some of these results are doubtful; see the notes after them.", "values": {"static_permittivity": 8.09, "electronic_permittivity": 2.71, "ionic_permittivity": 5.37, "refractive_index": 1.65, "principal_refractive_indices": [1.537, 1.681, 1.72], "birefringence": 0.183, "reflectance_below_the_gap": 0.06, "electronic_polarisability_Å3_per_formula_unit": 24.4, "static_permittivity_tensor": [[7.25, -0.52, -0.56], [-0.52, 7.83, -0.41], [-0.56, -0.41, 9.2]], "electronic_permittivity_tensor": [[2.78, -0.03, 0.23], [-0.03, 2.8, 0.16], [0.23, 0.16, 2.56]], "born_charges_e": [{"site": "Ag1", "mean": 2.4, "tensor": [[2.25, -0.29, 0.45], [-0.54, 2.21, 0.2], [-0.17, -0.13, 2.74]]}, {"site": "Ag2", "mean": 2.15, "tensor": [[2.18, -0.14, -0.13], [-0.34, 2.53, -0.12], [0.05, 0.14, 1.73]]}, {"site": "Hf", "mean": 5.37, "tensor": [[5.28, -0.7, 0.65], [-0.1, 5.42, 0.68], [0.21, -0.08, 5.4]]}, {"site": "F1", "mean": -0.16, "tensor": [[-0.06, 0.17, 0.32], [0.19, -0.19, 0.25], [0.2, 0.13, -0.23]]}, {"site": "F2", "mean": -1.29, "tensor": [[-0.71, 0.06, 0.07], [0.01, -0.7, -0.02], [0.56, 0.41, -2.46]]}, {"site": "F3", "mean": -1.29, "tensor": [[-1.81, -0.52, -0.72], [-0.68, -1.04, -0.5], [-0.58, -0.31, -1.02]]}, {"site": "F4", "mean": -1.31, "tensor": [[-1.0, 0.28, 0.67], [0.93, -1.53, -0.28], [0.85, -0.38, -1.39]]}, {"site": "F5", "mean": -1.23, "tensor": [[-0.86, 0.67, -0.33], [0.5, -1.71, 0.38], [-0.23, 0.74, -1.12]]}, {"site": "F6", "mean": -1.24, "tensor": [[-1.19, 0.7, 0.32], [0.72, -1.42, -0.47], [0.57, -0.48, -1.11]]}, {"site": "F7", "mean": -1.61, "tensor": [[-2.25, -1.18, -0.86], [-1.16, -1.45, -0.61], [-1.04, -0.73, -1.13]]}, {"site": "F8", "mean": -1.32, "tensor": [[-1.09, 0.93, -0.03], [0.29, -1.47, 0.72], [-0.13, 0.88, -1.39]]}], "infrared_active_frequencies_cm-1": [49, 65, 75, 79, 99, 101, 115, 125, 142, 146, 157, 167, 175, 201, 205, 230, 236, 258, 288, 299, 341, 360, 375, 418, 446, 470, 479, 526, 528, 622], "permittivity_that_each_adds": [0.21, 0.69, 0.08, 0.26, 0.04, 0.0, 0.04, 0.23, 0.11, 0.34, 0.39, 0.33, 0.15, 0.05, 0.08, 0.11, 0.05, 0.16, 0.19, 0.07, 0.27, 0.51, 0.0, 0.13, 0.36, 0.21, 0.13, 0.14, 0.05, 0.01], "other_optical_frequencies_cm-1": [63, 66, 77, 79, 96, 106, 136, 143, 165, 170, 185, 207, 228, 238, 259, 294, 320, 371, 387, 425, 452, 512, 542, 618], "highest_polar_longitudinal_frequency_cm-1": 639}, "structure": {"cell": {"a": 5.635, "b": 5.688, "c": 9.214, "alpha": 87.82, "beta": 88.52, "gamma": 71.94}, "sites": [["Ag", "1a", 0, 0, 0], ["Ag", "2i", 0.1835, 0.1924, 0.6077], ["Hf", "2i", 0.4052, 0.4063, 0.2138], ["F", "1b", 0, 0, 0.5], ["F", "1e", 0.5, 0.5, 0], ["F", "2i", 0.157, 0.2852, 0.1264], ["F", "2i", 0.1591, 0.5097, 0.3899], ["F", "2i", 0.1722, 0.7639, 0.1728], ["F", "2i", 0.31, 0.8965, 0.8573], ["F", "2i", 0.3582, 0.4214, 0.712], ["F", "2i", 0.4966, 0.8599, 0.6184]], "relaxed_in": "r²SCAN", "starting_structure": "a measured one from the Crystallography Open Database"}, "ground_state": {"method": "r²SCAN", "program": "dft", "energy_above_hull_meV_per_atom": 25, "magnetic_order": "antiferromagnetic"}, "notes_on_the_results": {"notes": ["Of the 5.37 that the ions add to the mean permittivity, 0.69 comes from the vibration at 65 cm⁻¹ (kinetic energy 73% F and 23% Ag) and 0.51 from that at 360 cm⁻¹ (86% F and 11% Ag). The lowest vibration that adds 0.1 or more is at 49 cm⁻¹ (85% F and 15% Ag), and adds 0.21. The polar vibrations' mean frequency, weighted by what each adds and taken over inverse squares, is 115 cm⁻¹.", "The lowest optical vibration's kinetic energy is 85% F and 15% Ag, and the highest one's 97% F.", "Where the gap without exact exchange is narrow or closed, as it is here, HSE06's electronic permittivity can be far off.", "The structure's symmetry forbids piezoelectricity.", "For comparison, the crystal was relaxed again and calculated wholly in PBEsol, with a U of 5 eV on Ag. Its volume there is 1.1% larger. Its gap on the k-mesh is then 1.60 eV. That gives a mean electronic permittivity of 3.35 and a static one of 8.69, with the lowest vibration at 47 cm⁻¹. That relaxation, and any run in PBEsol with phonons or Berry phases, count in this record's times, but not in its values.", "The remaining notes are on the crystal's structure and ground state.", "The crystal's relaxation began in space group C2/m with 19 atoms in the primitive cell, and didn't keep that symmetry.", "Without a U, the gap in r²SCAN of a compound with moments on an open d shell can be several times too narrow."]}, "run_times": {"this_property": ["r²SCAN finite-difference Γ-point phonons with their ground state (38 atoms, 54 k-points, spin-polarised): 53 min on 16 vCPUs (AMD EPYC).", "r²SCAN single point with Berry-phase polarisation, 58 runs (38 atoms, 112 k-points, spin-polarised): 62 s to 3.7 min each on 16 vCPUs (AMD EPYC), summing to 2.9 h.", "HSE06 single point (38 atoms, 16 k-points, spin-polarised): 1.9 min on 16 vCPUs (AMD EPYC).", "HSE06 DFPT permittivity and Born charges with their ground state (38 atoms, 16 k-points, further k-points of its own for the field's response, spin-polarised): 32 min on 32 vCPUs (AMD EPYC).", "PBEsol+U single point, 3 runs (38 atoms, spin-polarised): from 11 s (16 k-points) to 60 s (96 k-points) on 16 vCPUs (AMD EPYC), summing to 87 s.", "PBEsol+U search for the lowest filling of the orbitals (38 atoms, 8 k-points, spin-polarised, light settings): 4.2 min on 4 vCPUs (AMD EPYC).", "PBEsol+U relaxation (38 atoms, 16 k-points, spin-polarised, 9 steps): 55 s on 16 vCPUs (Intel Xeon).", "PBEsol+U single point with band energies, 3 runs (38 atoms, 96 k-points, spin-polarised): from 75 s (bands at 15 k-points) to 96 s (bands at 85 k-points) on 16 vCPUs (AMD EPYC), summing to 4.1 min.", "PBEsol+U DFPT Γ-point phonons, permittivity and Born charges with their ground state (38 atoms, 45 k-points, further k-points of its own for the field's response, spin-polarised): 32 min on 16 vCPUs (AMD EPYC).", "Together these used 89 vCPU-hours."]}}